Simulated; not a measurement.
{"formula": "Y4ZnAl", "space_group": "P4/mmm", "property": "orbital make-up of the electronic states", "method": {"name": "r²SCAN, with Löwdin's projections of the states", "program": "our DFT code", "known_error": "In our tests on 61 crystals, our DFT code and VASP agreed within 0.05 eV on a centre and 1 point on a share nine times in ten, but another choice of orbitals often changes a share by 10 to 60% of itself, and typically moves a centre by 0.1 eV, or by 0.3 for an early metal's d and 0.7 for a metal's p."}, "notes": ["Our DFT code projects the states on free atoms' orbitals, made orthogonal by Löwdin's method, and our own script averages over energy, so counts and shares are approximate.", "A shell's centre is the mean energy of the middle 80% of its filled states, over all its element's atoms, and its marks are the means around their 10% and 90% points. Its count includes its share of the bonds, so a formally empty shell has one too.", "In our tests against measurement (in arXiv:1505.05245 and arXiv:2007.11150), r²SCAN put the d states of Zn and Cd 1.6 to 3.2 eV too high.", "Energies are from the Fermi level, and states are counted down to −17 eV. A shell may have gaps between its marks, so its centre is a mean and needn't be a level. Weight in a distant band can pull a mark far out, and the centre too.", "Densities of states are of both spins, and are converged to about 5%, except beside narrow peaks and in dips. Those at the Fermi level are averaged over about 0.1 eV, so beside a steep edge they take in its tail.", "The rest of the states lies in shells that aren't named, such as most elements' outer s, or in no orbital, as between the atoms. Most metals' empty p shells aren't projected on, so their neighbours' counts and shares take in part of that weight.", "The d shell of Y is wide enough to take in part of the neighbours' states, so its weight in the filled states and at the Fermi level can be too high.", "The remaining notes are on the crystal's structure and ground state.", "r²SCAN can give a metal moments that are too large, or that the real one lacks, and can choose the wrong order."], "values": {"filled_shells": {"Y 4d": {"electrons_per_atom": 2.2, "centre_eV": -1.33, "lower_mark_eV": -3.8, "upper_mark_eV": -0.2}, "Zn 3d": {"electrons_per_atom": 9.9, "centre_eV": -7.19, "lower_mark_eV": -7.3, "upper_mark_eV": -7.1}, "Al 3p": {"electrons_per_atom": 2.3, "centre_eV": -1.88, "lower_mark_eV": -4.2, "upper_mark_eV": -0.5}}, "states_at_the_fermi_level_per_eV_per_atom": 0.57, "mean_states_per_eV_per_atom_in_ranges_from_the_fermi_level": {"−1.5 to 0 eV": 0.86, "−0.3 to 0 eV": 0.79, "0 to 0.3 eV": 0.59, "0 to 1.5 eV": 0.86}, "shares_at_the_fermi_level_percent": {"Y 4d": 77, "Al 3p": 6, "the rest": 16}, "states_at_the_fermi_level_per_eV_per_atom_of_its_element": {"Y 4d": 0.66, "Zn 3d": 0.008, "Al 3p": 0.22}}, "structure": {"cell": {"a": 3.59, "c": 12.433}, "sites": [["Y", "2g", 0, 0, 0.3519], ["Y", "2h", 0.5, 0.5, 0.1421], ["Zn", "1a", 0, 0, 0], ["Al", "1d", 0.5, 0.5, 0.5]], "relaxed_in": "r²SCAN", "starting_structure": "a calculated one from the Alexandria database"}, "ground_state": {"method": "r²SCAN", "program": "our DFT code", "energy_above_hull_meV_per_atom": 37, "magnetic_order": "antiferromagnetic"}, "notes_on_the_results": {"notes": ["Within 1.5 eV of the Fermi level the density of states, per eV and atom and averaged over about 0.1 eV, is highest (1.15) at the upper end of that range. Within 1.5 eV of the Fermi level it is lowest (0.56) at +0.10 eV."]}, "run_times": {"this_property": ["Our DFT code, r²SCAN single point with density of states, 4 runs (12 atoms, 972-point k-mesh for the density of states, spin-polarised): from 83 s (150 k-points) to 2.4 min (600 k-points) on 16 vCPUs (AMD EPYC), summing to 6.9 min."]}}